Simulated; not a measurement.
{"formula": "SrCaSn", "space_group": "Pnma", "property": "self-trapping of a carrier as a small polaron", "of": {"carrier": "electron"}, "method": {"name": "r²SCAN supercell at one k-point, searched from several distortions in PBEsol, with the carrier's self-interaction avoided by taking its energy from an orbital of the distorted, neutral cell and its forces from a run with a twentieth of it", "program": "VASP 6.6.1, with our DFT code for the permittivities", "known_error": "In 34 cases in oxides and halides, of which only three were free holes, it agreed with measurement on whether a carrier traps itself."}, "notes": ["A starting distortion around a single atom was calculated for Ca and Sr, and for no other element.", "The values leave out spin–orbit coupling."], "structure": {"cell": {"a": 8.455, "b": 5.17, "c": 9.609}, "sites": [["Sr", "4c", 0.0211, 0.25, 0.1821], ["Ca", "4c", 0.1488, 0.25, 0.5714], ["Sn", "4c", 0.2652, 0.25, 0.8916]], "relaxed_in": "r²SCAN", "starting_structure": "a measured one from the Crystallography Open Database"}, "values": {"trapping_energy_eV": 0.0}, "ground_state": {"method": "r²SCAN", "program": "our DFT code", "energy_above_hull_meV_per_atom": 0, "magnetic_order": "none"}, "notes_on_the_results": {"notes": ["The supercell has 48 atoms, and its images lie 12.8 Å apart. In that cell, at one mean-value k-point, away from Γ, VASP relaxed three starting distortions with PBEsol, in which none bound the electron, and then the likeliest of them with r²SCAN. In r²SCAN, at that k-point, the undistorted cell's lowest empty orbital is 45% on Sr, 39% on Ca and 16% on Sn, counting only what lies within spheres about the atoms, which would miss much of it if it is s-like.", "No self-trapped electron was found. From the likeliest starting structure it spread too far to count as localised in both functionals, even when the forces that it exerts on the atoms were artificially increased. So the trapping energy is given as 0. A large polaron, wider than the cell, isn't ruled out.", "The remaining notes are on the crystal's structure and ground state.", "At its size, the gap in r²SCAN is typically 20 to 40% too narrow, by our tests, and can be under half the real one."]}, "run_times": {"this_property": ["Our DFT code, r²SCAN single point, 2 runs (12 atoms): 11 s (24 k-points) and 19 s (90 k-points) on 4 vCPUs (AMD EPYC).", "Our DFT code, r²SCAN DFPT Γ-point phonons, permittivity and Born charges with their ground state (12 atoms, 90 k-points, further k-points of its own for the field's response): 2.3 min on 16 vCPUs (AMD EPYC)."]}}